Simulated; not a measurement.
{"formula": "Mn3RuPt12", "space_group": "P4/mmm", "property": "orbital make-up of the electronic states", "method": {"name": "r²SCAN, with Löwdin's projections of the states", "program": "our DFT code", "known_error": "In our tests on 61 crystals, our DFT code and VASP agreed within 0.05 eV on a centre and 1 point on a share nine times in ten, but another choice of orbitals often changes a share by 10 to 60% of itself, and typically moves a centre by 0.1 eV, or by 0.3 for an early metal's d and 0.7 for a metal's p."}, "notes": ["Our DFT code projects the states on free atoms' orbitals, made orthogonal by Löwdin's method, and our own script averages over energy, so counts and shares are approximate.", "A shell's centre is the mean energy of the middle 80% of its filled states, over all its element's atoms, and its marks are the means around their 10% and 90% points. Its count includes its share of the bonds, so a formally empty shell has one too.", "Energies are from the Fermi level, and states are counted down to −12 eV. A shell may have gaps between its marks, so its centre is a mean and needn't be a level. Weight in a distant band can pull a mark far out, and the centre too.", "Densities of states are of both spins, and are converged to about 5%, except beside narrow peaks and in dips. Those at the Fermi level are averaged over about 0.1 eV, so beside a steep edge they take in its tail.", "The rest of the states lies in shells that aren't named, such as most elements' outer s, or in no orbital, as between the atoms. Most metals' empty p shells aren't projected on, so their neighbours' counts and shares take in part of that weight.", "These states are calculated without spin–orbit coupling, which would split Pt 5d.", "The remaining notes are on the crystal's structure and ground state.", "The magnetic orders were compared without spin–orbit coupling, which is strong on Ru, and can change which is lowest.", "r²SCAN can give a metal moments that are too large, or that the real one lacks, and can choose the wrong order."], "structure": {"cell": {"a": 3.913, "c": 15.709}, "sites": [["Mn", "1a", 0, 0, 0], ["Mn", "2g", 0, 0, 0.2471], ["Ru", "1b", 0, 0, 0.5], ["Pt", "1c", 0.5, 0.5, 0], ["Pt", "1d", 0.5, 0.5, 0.5], ["Pt", "2h", 0.5, 0.5, 0.2494], ["Pt", "4i", 0, 0.5, 0.1244], ["Pt", "4i", 0, 0.5, 0.3745]], "relaxed_in": "r²SCAN", "starting_structure": "a calculated one from the Alexandria database"}, "values": {"filled_shells": {"Mn 3d": {"electrons_per_atom": 5.5, "centre_eV": -2.87, "lower_mark_eV": -5.2, "upper_mark_eV": -0.9}, "Ru 4d": {"electrons_per_atom": 7.0, "centre_eV": -3.21, "lower_mark_eV": -6.2, "upper_mark_eV": -0.6}, "Pt 5d": {"electrons_per_atom": 9.0, "centre_eV": -3.5, "lower_mark_eV": -6.0, "upper_mark_eV": -0.9}}, "states_at_the_fermi_level_per_eV_per_atom": 0.72, "mean_states_per_eV_per_atom_in_ranges_from_the_fermi_level": {"−1.5 to 0 eV": 1.06, "−0.3 to 0 eV": 0.72, "0 to 0.3 eV": 0.68, "0 to 1.5 eV": 0.48}, "shares_at_the_fermi_level_percent": {"Pt 5d": 77, "Ru 4d": 9, "Mn 3d": 4, "the rest": 10}, "states_at_the_fermi_level_per_eV_per_atom_of_its_element": {"Mn 3d": 0.16, "Ru 4d": 0.98, "Pt 5d": 0.74}}, "ground_state": {"method": "r²SCAN", "program": "our DFT code", "energy_above_hull_meV_per_atom": 19, "magnetic_order": "ferromagnetic"}, "notes_on_the_results": {"notes": ["Within 1.5 eV of the Fermi level the density of states, per eV and atom and averaged over about 0.1 eV, is highest (1.47) at −0.85 eV. Within 1.5 eV of the Fermi level it is lowest (0.19) at the upper end of that range."]}, "run_times": {"this_property": ["Our DFT code, r²SCAN single point with density of states, 2 runs (16 atoms, 1,445-point k-mesh for the density of states, spin-polarised): 2.3 min (243 k-points) and 4.2 min (784 k-points) on 16 vCPUs (Intel Xeon)."]}}